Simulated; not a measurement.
{"formula": "Cd4Te3S", "space_group": "Pmm2", "property": "Seebeck coefficient against doping and temperature", "of": {"carriers": "holes"}, "method": {"name": "Boltzmann equation at a constant relaxation time, on r²SCAN's bands with spin–orbit coupling and without rVV10", "program": "The DFT code and BoltzTraP2 26.3.1", "known_error": "In our tests on 18 doped crystals with gaps under 1 eV in r²SCAN, it missed 76 measured coefficients by 24 μV/K in the median, and nine in ten by under 100. Our checks add no k-points between the lines that a note describes, so a value can occasionally be off by several times what they show, above all where many bands cross near an edge, as in a supercell."}, "notes": ["Each mass is that of one parabolic band with as many holes and the same conductivity or Seebeck coefficient. Those are of the holes alone, and count the undoped crystal's own among them.", "The values without an axis are for grains of all orientations side by side.", "While one sign of carrier conducts, the coefficient depends on how the relaxation time changes with energy, and not on its length. The second set of values has scattering in proportion to the density of states, which in doped crystals missed measurements by more, nearly always falling short, and sometimes had the wrong sign.", "The highest power factor is sought among the dopings of 10¹⁷ to 10²¹ per cm³ that give the coefficient the carriers' own sign, and leave the Fermi level within 0.5 eV of the gap.", "Doping only moves the Fermi level in the static crystal's bands, which is crude at 10²¹ per cm³. Phonon drag and polarons are left out, and whether the crystal can be so doped or so heated isn't calculated.", "The remaining notes are on the crystal's structure and ground state.", "Without spin–orbit coupling, a narrow gap in r²SCAN+rVV10 of a compound of Sb, Te, Hg or Tl can be too wide as well as too narrow.", "With spin–orbit coupling a gap in r²SCAN+rVV10 is usually too narrow, so it needn't be nearer the real one than the gap without."], "caution": "Some of these results are doubtful; see the notes after them.", "values": {"net_doping_per_cm3": [1e+18, 1e+19, 1e+20, 1e+21], "seebeck_coefficient_microvolt_per_K": {"300 K": [423, 242, 111, 26], "600 K": [554, 360, 183, 54], "900 K": [516, 420, 233, 84]}, "seebeck_coefficient_with_scattering_by_density_of_states_microvolt_per_K": {"300 K": [310, 133, 48, 5], "600 K": [445, 256, 107, 14], "900 K": [-175, 313, 156, 27]}, "seebeck_coefficient_by_axis_microvolt_per_K": {"a": {"300 K": [423, 241, 106, 15], "600 K": [544, 349, 170, 37], "900 K": [550, 404, 215, 67]}, "b": {"300 K": [372, 197, 115, 49], "600 K": [578, 388, 243, 93], "900 K": [357, 487, 309, 132]}, "c": {"300 K": [447, 266, 127, 31], "600 K": [580, 384, 204, 60], "900 K": [498, 441, 251, 84]}}, "conductivity_over_relaxation_time_1e18_per_ohm_m_s": {"300 K": [0.065, 0.6, 4.6, 30], "600 K": [0.047, 0.46, 4.2, 29], "900 K": [0.044, 0.39, 3.7, 27]}, "conductivity_over_relaxation_time_by_axis_1e18_per_ohm_m_s": {"a": {"300 K": [0.14, 1.3, 10, 47], "600 K": [0.1, 0.99, 8.6, 45], "900 K": [0.084, 0.79, 7.2, 42]}, "b": {"300 K": [0.016, 0.13, 0.69, 15], "600 K": [0.0099, 0.096, 0.88, 15], "900 K": [0.014, 0.11, 1.1, 15]}, "c": {"300 K": [0.034, 0.33, 3.0, 27], "600 K": [0.03, 0.3, 2.9, 26], "900 K": [0.033, 0.29, 2.8, 24]}}, "undoped_seebeck_coefficient_microvolt_per_K": {"600 K": -451, "900 K": -312}, "undoped_seebeck_coefficient_with_scattering_by_density_of_states_microvolt_per_K": {"600 K": -678, "900 K": -452}, "undoped_seebeck_coefficient_by_axis_microvolt_per_K": {"a": {"600 K": -206, "900 K": -153}, "b": {"600 K": -684, "900 K": -462}, "c": {"600 K": -548, "900 K": -366}}, "undoped_conductivity_over_relaxation_time_1e18_per_ohm_m_s": {"600 K": 0.0012, "900 K": 0.031}, "undoped_conductivity_over_relaxation_time_by_axis_1e18_per_ohm_m_s": {"a": {"600 K": 0.0015, "900 K": 0.036}, "b": {"600 K": 0.0011, "900 K": 0.027}, "c": {"600 K": 0.0012, "900 K": 0.03}}, "undoped_carriers_of_each_sign_per_cm3": {"600 K": 4500000000000000.0, "900 K": 1.3e+17}, "fermi_level_below_the_valence_band_top_eV": {"300 K": [-0.05, 0.01, 0.1, 0.36], "600 K": [-0.19, -0.07, 0.07, 0.35], "900 K": [-0.35, -0.17, 0.02, 0.33]}, "conductivity_mass_in_electron_masses": {"300 K": [0.44, 0.47, 0.61, 0.95], "600 K": [0.6, 0.61, 0.68, 0.98], "900 K": [0.71, 0.72, 0.76, 1.0]}, "seebeck_mass_in_electron_masses": {"300 K": [0.58, 0.64, 0.88, 0.86], "600 K": [0.8, 0.82, 0.89, 0.91], "900 K": [0.88, 0.88, 0.91, 0.97]}, "highest_power_factor_over_relaxation_time_1e10_W_per_m_K2_s": {"300 K": 5.7, "600 K": 15, "900 K": 24}, "doping_at_that_power_factor_per_cm3": {"300 K": 1e+20, "600 K": 2e+20, "900 K": 3e+20}, "seebeck_coefficient_at_that_power_factor_microvolt_per_K": {"300 K": 111, "600 K": 145, "900 K": 154}, "gap_of_these_bands_eV": 0.8}, "structure": {"cell": {"a": 4.493, "b": 9.017, "c": 6.305}, "sites": [["Cd", "1a", 0, 0, 0], ["Cd", "1b", 0, 0.5, 0.0561], ["Cd", "2h", 0.5, 0.2697, 0.4989], ["Te", "1c", 0.5, 0, 0.2673], ["Te", "2g", 0, 0.2628, 0.7653], ["S", "1d", 0.5, 0.5, 0.2623]], "relaxed_in": "r²SCAN+rVV10", "starting_structure": "a calculated one, made by putting other elements into a structure from the Materials Project or the Crystallography Open Database and relaxing it with the learned potential PET-OMat"}, "ground_state": {"method": "r²SCAN+rVV10", "program": "dft", "energy_above_hull_meV_per_atom": 21, "magnetic_order": "none"}, "notes_on_the_results": {"notes": ["The undoped crystal's own electrons and holes change the coefficient by 10 μV/K or more up to 10¹⁸ per cm³ at 900 K, and the second set's often at heavier doping and lower temperature too. Those values hang on the gap, and on giving electrons and holes the same relaxation time. r²SCAN usually makes a gap too narrow. HSE06 gives these bands a gap of 1.15 eV.", "The bands have a gap of 0.80 eV, against a gap of 0.97 eV without spin–orbit coupling.", "Within 0.3 eV of their top, the valence bands have maxima at Γ (one valley) and at Γ (one valley, 0.16 eV lower).", "The sums count the calculated bands' states within 1.2 eV of the band edges, with BoltzTraP2's limit on the Fermi function's argument (fd._FD_XMAX) set to 60. For the second set, our script finds the mean squared velocity at each energy in bins of 0.005 meV, on up to eight randomly shifted k-meshes.", "BoltzTraP2 interpolated the bands from 630 k-points that symmetry leaves distinct, and misses further points near the edges by about 1 meV. The crystal's lattice planes lie up to 9.0 Å apart, so each k-point near a band edge was put on a line of 16 across the zone, at right angles to those planes. As a check, the sums were repeated with lines of half as many, and with a Fourier series that is smoother from one line to the next, each time with other random shifts. That changes the given tables of Seebeck coefficients and conductivities by 1% or less, with a coefficient's size taken as at least 86 μV/K and at most 500.", "The undoped values hang on the gap, and the coefficient above all on the assumption that electrons and holes have the same relaxation time. At 600 K they hold only for a perfect crystal, since a real one's defects can outnumber so few carriers. At 300 K so few carriers cross the gap that they aren't given.", "The remaining notes are on the crystal's structure and ground state.", "Another structure of this formula, one from Alexandria in space group Pmn2_1, lies 7 meV per atom below the crystal."]}, "run_times": {"this_property": ["r²SCAN single point, 2 runs (8 atoms): 12 s (140 k-points) and 21 s (36 k-points) on 4 vCPUs (AMD EPYC).", "r²SCAN single point with band energies, 3 runs (8 atoms, 96 k-points): from 11 s (bands at 4 k-points) to 65 s (bands at 108 k-points) on 4 vCPUs, summing to 2.0 min.", "r²SCAN+SOC single point with band energies, 2 runs (8 atoms, 80 k-points): 45 s (bands at 36 k-points) and 61 s (bands at 19 k-points) on 4 vCPUs.", "r²SCAN+SOC single point with band energies (8 atoms, 80 k-points, bands at 69 k-points): 4 s on one H100 GPU.", "r²SCAN+SOC single point with band energies, 3 runs (8 atoms, 80 k-points): from 71 s (bands at 73 k-points) to 5.8 min (bands at 232 k-points) on 16 vCPUs (Intel Xeon), summing to 9.6 min.", "BoltzTraP2, band interpolation and Boltzmann transport, 3 runs (8 atoms, 10 bands): from 22 s to 28 s (both of those: 630 irreducible k-points) on 4 vCPUs (AMD EPYC), summing to 74 s.", "BoltzTraP2, band interpolation and search for valleys (8 atoms, 10 bands, 173 irreducible k-points): 8 s on 4 vCPUs (AMD EPYC).", "Together these used 2.9 vCPU-hours and 4 s of an H100."]}}